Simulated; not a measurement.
{"formula": "S", "space_group": "P3_221", "property": "electronic permittivity and Born charges", "method": {"name": "HSE06 perturbation theory, with the ions held, on the structure from r²SCAN+rVV10", "program": "dft", "known_error": "In our tests of HSE06 on 19 crystals without moments, the electronic permittivity was typically 2% from the measured one, and at worst 35% too low."}, "notes": ["The indices and the reflectance, at normal incidence, hold well below the gap and above the vibrations, and the polarisability is by Clausius and Mossotti's relation. A single permittivity is a mean over directions, and the single index and the reflectance follow from the mean electronic permittivity. The principal indices are listed lowest first, and the birefringence is their spread.", "Tensors have x along a and y in the plane of a and b, and a Born tensor is that of the atom at its site's listed position, with a row for each direction of the field. An element's sites are numbered in the structure's order.", "The structure's stability wasn't tested in HSE06.", "The remaining notes are on the crystal's structure and ground state.", "Another structure of this formula, a measured one (COD 9011362) in space group Fddd, made of separate S₈ molecules, lies 22 meV per atom below the crystal.", "The gap in r²SCAN+rVV10 is typically 20 to 30% too narrow, by our tests."], "structure": {"cell": {"a": 7.526, "c": 4.368}, "sites": [["S", "3a", 0.1132, 0, "2/3"], ["S", "6c", 0.234, 0.6888, 0.0953]], "relaxed_in": "r²SCAN+rVV10", "starting_structure": "a calculated one from the Materials Project"}, "values": {"electronic_permittivity": 5.0, "refractive_index": 2.24, "principal_refractive_indices": [1.933, 1.933, 2.746], "birefringence": 0.813, "reflectance_below_the_gap": 0.146, "electronic_polarisability_Å3_per_formula_unit": 3.25, "electronic_permittivity_tensor": [[3.74, 0, 0], [0, 3.74, 0], [0, 0, 7.54]], "born_charges_e": [{"site": "S1", "mean": 0.0, "tensor": [[0.12, 0, 0], [0, -0.1, -0.31], [0, -0.2, 0]]}, {"site": "S2", "mean": 0.0, "tensor": [[-0.02, -0.03, -0.02], [-0.05, 0.01, 0.3], [-0.1, 0.03, 0]]}]}, "measured": ["Measured on S (Fddd): refractive index 2.038 (native sulphur).", "Measured on S (α, orthorhombic, Fddd): refractive index 2.0377 (at 589 nm, orthorhombic).", "Measured on S (orthorhombic, Fddd): refractive index 2.04 (at 589 nm, anisotropic crystal).", "Measured on S (α, orthorhombic, Fddd): size of the birefringence 0.287 (single crystal, at 589 nm).", "Measured on S (sulphur, Fddd): size of the birefringence 0.287 (at 589 nm, gamma minus alpha).", "Measured on S (orthorhombic, Fddd): size of the birefringence 0.282 (mean value)."], "ground_state": {"method": "r²SCAN+rVV10", "program": "dft", "energy_above_hull_meV_per_atom": 22, "magnetic_order": "none"}, "run_times": {"this_property": ["HSE06 single point (9 atoms, 36 k-points): 12 s on 16 vCPUs (AMD EPYC).", "HSE06 DFPT permittivity and Born charges with their ground state (9 atoms, 36 k-points, 128-point k-mesh for the field's response in a reduced basis, 288-point k-mesh for the sum of the electric susceptibility, 12-point k-mesh for the exact exchange in that response): 12 min on 16 vCPUs (AMD EPYC).", "Together these used 3.2 vCPU-hours."]}}